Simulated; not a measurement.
{"formula": "K2MnCl4F2", "space_group": "C2/m", "property": "effective masses", "method": {"name": "r²SCAN+U without spin–orbit coupling or phonons, as the bare bands' conductivity masses, averaged over each edge's carriers at 300 K", "program": "The DFT code and BoltzTraP2 26.3.1"}, "notes": ["A carrier's mass is the harmonic mean over directions.", "The distance to the next band is the least at one k-point, among the states within 0.1 eV of the edge.", "The masses are averaged over magnetic domains.", "The moments are held in their order, which a real crystal may have lost at 300 K. Another order, even of nearly the same energy, can halve or double a heavy mass.", "Values are capped at 50 mₑ. A heavier mass is only rough, and the interpolation's noise can make it far too light.", "These masses can depend strongly on the U, and with the same U two codes differed by a quarter in one of our tests. Real carriers in such a crystal may hop as small polarons, which are left out.", "The remaining notes are on the crystal's structure and ground state.", "In our tests on five chlorides and bromides, the gap in r²SCAN with a U was up to 1.5 eV too narrow. We have tested no fluoride, whose gap may be several eV too narrow.", "r²SCAN+U can choose the wrong magnetic order, or give one to a crystal that really has none."], "caution": "Some of these results are doubtful; see the notes after them.", "values": {"electron_mass_mₑ": 8.4, "electron_masses_by_direction_mₑ": {"along b": 5.7, "along c": 5.7, "normal to the bc plane": "over 50"}, "electron_density_of_states_mass_mₑ": 8.2, "effective_density_of_conduction_states_at_300_K_per_cm3": 5.9e+20, "distance_to_the_next_conduction_band_of_its_spin_eV": 0.74, "hole_mass_mₑ": 1.6, "hole_masses_by_direction_mₑ": {"along b": 0.99, "along c": 1.2, "normal to the bc plane": 24}, "hole_density_of_states_mass_mₑ": 2.6, "effective_density_of_valence_states_at_300_K_per_cm3": 1.1e+20, "distance_to_the_next_valence_band_of_its_spin_eV": 0.37}, "structure": {"cell": {"a": 11.303, "b": 6.782, "c": 6.779, "beta": 127.73}, "sites": [["K", "4i", 0.2497, 0, 0.7048], ["Mn", "2a", 0, 0, 0], ["Cl", "8j", 0.0306, 0.2389, 0.7947], ["F", "4i", 0.1982, 0, 0.2543]], "relaxed_in": "r²SCAN+U (U = 1.7 eV on Mn)", "starting_structure": "a calculated one from the Alexandria database"}, "ground_state": {"method": "r²SCAN+U", "program": "dft", "energy_above_hull_meV_per_atom": 21, "magnetic_order": "antiferromagnetic"}, "notes_on_the_results": {"notes": ["Electrons: 5.69 mₑ along b, 5.71 along c and 200 normal to the bc plane, with a harmonic mean of 8.43. Their density-of-states mass, with all bands and valleys, is 8.24 mₑ. At the edge's own wavevector, the next band of its spin lies 0.76 eV higher. Among the states within 0.1 eV of the edge, that vertical distance falls to about 0.74 eV.", "The magnetic cell is twice as large as the crystal's primitive cell. That folds the bands, so the next band can be the same one, brought from another wavevector."], "on_the_method": {"known_error": "We have no test on magnets or on bands as narrow as its electrons', whose masses depend strongly on the functional and the U, and whose real carriers often hop as small polarons."}}, "run_times": {"this_property": ["r²SCAN+U single point with band energies, 5 runs (18 atoms, 96 k-points, spin-polarised): from 40 s (bands at 76 k-points) to 2.4 min (bands at 320 k-points) on 16 vCPUs, summing to 6.3 min.", "BoltzTraP2, band interpolation and Boltzmann transport (18 atoms, 8 bands, 607 irreducible k-points): 9 s on 4 vCPUs (AMD EPYC).", "Together these used 1.7 vCPU-hours."]}}